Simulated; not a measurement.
{"material": "P6₃/mmc AuSn(10-10) on Cmcm Zr₃AlN(001)", "family": "joints between two conductors", "design": {"substrate": "Zr3AlN", "film": "AuSn", "fit": 1}, "method": "One abrupt interface between two stoichiometric slabs in vacuum, at 0 K, with the film strained to the substrate. Indices are on the axes of each space group's standard setting. Each crystal was relaxed beforehand in r²SCAN+rVV10 in VASP. The learned potential PET-MAD ranked its faces and endings, and with D3 chose the arrangement, and but for magnetic metals and some other magnets set the film's thinning and inner displacements and each slab's far face, which DFT holds as they are. r²SCAN+rVV10 in our DFT code (PAW, 480 eV, dipole correction) relaxed up to 6 Å on each side of the interface, and the same atoms of each slab alone, for up to three pairs of endings. The values are those of the pair with the highest work of separation less the cost of its two cuts, which is the potential's less what the bare slabs gain in DFT.", "check_against_measurements": {"summary": "The works were compared with published values for 30 pairs. The 6 pairs of solid elements, whose values rest on estimated surface energies, were 0.27 J/m² off (root mean square), but the 24 of a metal on a carbide, nitride or boride, mostly measured as liquid drops and then raised by 28% (the median by which the solid metals' calculated surface energies exceed their liquids' measured surface tensions), were 1.3 J/m² too high on average, and their differences hardly beat predicting none (1.15 against 1.26 J/m²). The work functions of 41 faces, nearly all of elements, were 0.31 eV off, and 0.11 eV too low on average. Works between other compounds, and the distance, are unchecked. About a fifth of the library was added after this comparison: most of its magnets, ordered alloys and semimetals, every crystal of over 24 atoms, and those with Pr, Nd or a noble gas.", "properties": {"work of separation": {"bar": "missed, with an error in a change of 1.18 J/m², against a bar of 0.45 and 1.44 for predicting no change", "least_change_taken_as_resolved": "1.45 J/m²"}, "contact potential": {"bar": "missed, with an error in a change of 0.41 eV, against a bar of 0.30 and 0.82 for predicting no change", "least_change_taken_as_resolved": "0.45 eV"}}}, "warnings": ["Nothing tests how far the two crystals would react in time, or whether this interface could be grown. Other faces, endings or oxygen contents can give very different values."], "caution": "Some of these results are doubtful; see the notes after them.", "substrate": {"formula": "Zr3AlN", "space_group": "Cmcm", "lattice_lengths_A": [3.361, 11.527, 8.983], "face": "(001)", "cells_in_the_ending": 1, "outer_planes_before_relaxing": "ZrAl, Zr at 1.9 Å, N at 2.2 Å, Zr at 2.6 Å", "on_the_relaxed_bare_face": "each element's outermost atom lies at a depth of 0.0 Å for Al, 0.2 Å for Zr and 2.3 Å for N", "bare_work_function_eV": 3.93}, "film": {"formula": "AuSn", "space_group": "P6_3/mmc", "lattice_lengths_A": [4.334, 4.334, 5.586], "face": "(10-10)", "cells_in_the_ending": 1, "outer_planes_before_relaxing": "Sn, Au₂ at 1.3 Å, Sn at 2.5 Å", "on_the_relaxed_bare_face": "each element's outermost atom lies at a depth of 0.0 Å for Sn and 1.3 Å for Au", "note": "The lattice lengths are the unstrained crystal's, and the bare levels the strained film's.", "bare_work_function_eV": 4.4}, "fit": "4 cells of AuSn(10-10) on 5 of Zr₃AlN(001), with [2-423] along [510], in 96.9 Å² and 139 atoms; the film is strained by +3.2% and −3.1% in the plane and +0.5% along its normal", "values": {"work_of_separation_J_per_m2": 2.52, "shortest_distance_across_A": 2.6, "contact_potential_eV": 0.47}, "standard_errors": {"work_of_separation_J_per_m2": 0.08, "contact_potential_eV": 0.19, "shortest_distance_across_A": 0.14}, "definitions": {"work_of_separation_J_per_m2": "The energy to part the interface into two relaxed slabs, with the film still strained.", "shortest_distance_across_A": "The shortest distance between an atom of the substrate and one of the film.", "contact_potential_eV": "The film's work function less the substrate's, on the bare faces that join.", "standard_errors": "Rough allowances for tied endings, a field in a slab, charge in r²SCAN's bands or a semimetal's gap on the k-mesh. They aren't statistical, and leave out the method's own error."}, "search": ["the learned potential PET-MAD, with D3's dispersion, relaxed 32 placings of 2 pairs of endings, and has a work of separation of 2.65 J/m² for this one", "Zr₃AlN ends, before relaxing and in one cell of its face, in ZrAl, Zr at 1.9 Å, N at 2.2 Å, Zr at 2.6 Å", "AuSn ends, before relaxing and in one cell of its face, in Sn, Au₂ at 1.3 Å, Sn at 2.5 Å"], "other_endings": ["in the same DFT with Zr₃AlN ending in Zr, N at 0.4 Å, Zr at 0.8 Å, ZrAl at 2.6 Å, which ranks 0.14 J/m² behind: contact potential +0.84 eV and work of separation 2.36 J/m², with a bare work function of 3.56 eV for Zr₃AlN and Sn–Zr nearest across (its joined cell's furthest atom, of Sn, moved 0.49 Å)", "another pair of endings ties with the first, in this ranking or in the potential's alone, so its values could have come first"], "bonding": "shortest distance across 2.60 Å (Au–Al, the film's atom first); contacts within 1.17 times their covalent radii and 0.7 Å of both atoms' shortest: Au–Al 8.3 per nm² at 2.60–2.69 Å, Sn–Al 7.2 per nm² at 2.65–2.81 Å, Au–Zr 14.5 per nm² at 2.82–3.40 Å, Sn–Zr 10.3 per nm² at 3.08–3.33 Å", "structure": {"cell_A": [[-8.403, -5.763, 0.0], [8.403, -5.763, 0.0], [0.0, 0.0, 40.32]], "symbols": "Zr N Zr Zr Al Zr N Zr Zr Al Zr N Zr Zr Al Zr N Zr Zr Al Zr N Zr Zr Al Zr N Zr Zr Al Zr N Zr Zr Al Zr N Zr Zr Al Zr N Zr Zr Al Zr N Zr Zr Al Zr N Zr Zr Al Zr N Zr Zr Al Zr N Zr Zr Al Zr N Zr Zr Al Zr N Zr Zr Al Sn Au Au Sn Sn Au Au Sn Sn Au Au Sn Sn Au Au Sn Sn Au Au Sn Sn Au Au Sn Sn Au Au Sn Sn Au Au Sn Sn Au Au Sn Sn Au Au Sn Sn Au Au Sn Sn Au Au Sn Sn Au Au Sn Sn Au Au Sn Sn Au Au Sn Sn Au Au Sn", "substrate_atoms": 75, "positions_from_the_learned_potential_A": [[-1.68, -1.49, 6.9], [-5.05, -5.87, 7.13], [-3.36, -4.38, 7.58], [5.04, -6.32, 9.46], [-1.68, -2.89, 9.4], [-3.36, -4.3, 11.29], [-5.04, -5.76, 11.67], [-1.68, -1.46, 12.05], [-1.68, -5.28, 13.88], [-3.34, -2.92, 13.9], [-1.68, -1.43, 15.8], [-5.07, -5.78, 16.19], [-3.33, -4.38, 16.41], [5.11, -5.97, 18.45], [-1.68, -2.88, 18.15], [1.68, -1.49, 6.9], [-1.69, -5.87, 7.13], [-0.0, -4.38, 7.58], [0.0, -0.55, 9.46], [1.68, -2.89, 9.4], [-0.0, -4.3, 11.29], [-1.68, -5.76, 11.67], [1.68, -1.46, 12.05], [1.69, -5.25, 13.91], [-0.02, -2.92, 13.9], [1.62, -1.42, 15.76], [-1.68, -5.85, 16.12], [-0.03, -4.38, 16.41], [-0.08, -0.2, 18.46], [1.22, -2.67, 18.17], [3.36, -7.25, 6.9], [-0.01, -0.11, 7.13], [1.68, -10.14, 7.58], [1.68, -6.32, 9.46], [3.36, -8.65, 9.4], [1.68, -10.06, 11.29], [0.0, 0.0, 11.67], [3.36, -7.23, 12.05], [-5.05, -5.25, 13.91], [1.72, -8.67, 13.91], [3.42, -7.19, 15.76], [-0.0, -11.47, 16.16], [1.74, -9.99, 16.59], [1.77, -6.44, 18.36], [3.82, -8.45, 18.17], [-3.36, -7.25, 6.9], [1.67, -5.87, 7.13], [3.36, -4.38, 7.58], [-5.04, -6.32, 9.46], [-3.36, -8.65, 9.4], [3.36, -4.3, 11.29], [1.68, -5.76, 11.67], [-3.36, -7.23, 12.05], [5.03, -5.19, 13.91], [3.32, -2.9, 13.91], [-3.39, -7.26, 15.76], [1.71, -5.78, 16.19], [3.3, -4.22, 16.58], [-5.12, -6.43, 18.36], [-3.3, -8.59, 18.26], [-0.0, -7.25, 6.9], [5.04, -5.87, 7.13], [-1.68, -10.14, 7.58], [-1.68, -6.32, 9.46], [0.0, -8.65, 9.4], [-1.68, -10.06, 11.29], [5.04, -5.76, 11.67], [0.0, -7.23, 12.05], [0.01, -10.96, 13.91], [-1.68, -8.65, 13.88], [0.03, -7.26, 15.76], [5.04, -5.71, 16.16], [-1.68, -10.01, 16.45], [-1.68, -6.32, 18.34], [-0.06, -8.59, 18.27], [0.41, -6.09, 33.42], [2.51, -4.63, 32.23], [2.51, -7.54, 32.23], [-3.79, -3.2, 31.07], [2.51, -6.09, 29.78], [0.41, -4.65, 28.57], [0.41, -7.53, 28.57], [2.51, -8.97, 27.27], [0.41, -6.09, 26.09], [2.49, -4.67, 24.74], [2.54, -7.59, 24.85], [-3.93, -3.2, 23.23], [2.07, -6.24, 22.39], [0.01, -4.47, 19.6], [0.17, -7.45, 20.69], [2.02, -9.72, 19.73], [-3.79, -6.09, 33.42], [-1.69, -4.63, 32.23], [-1.69, -7.54, 32.23], [0.41, -8.97, 31.07], [-1.69, -6.09, 29.78], [-3.8, -4.65, 28.57], [-3.8, -7.53, 28.57], [-1.69, -8.97, 27.27], [-3.8, -6.09, 26.09], [-1.69, -4.75, 24.32], [-1.7, -7.45, 24.82], [0.36, -8.82, 23.46], [-1.7, -5.64, 21.74], [-3.34, -4.45, 19.61], [-3.52, -7.5, 20.7], [-1.68, -9.77, 20.26], [4.61, -6.09, 33.42], [6.71, -4.63, 32.23], [-1.69, -1.78, 32.23], [0.41, -3.2, 31.07], [6.71, -6.09, 29.78], [4.61, -4.65, 28.57], [4.61, -7.53, 28.57], [-1.69, -3.21, 27.27], [4.61, -6.09, 26.09], [-1.7, -10.29, 25.02], [-1.69, -2.03, 24.89], [0.54, -3.19, 23.23], [6.71, -6.08, 22.88], [4.52, -5.11, 21.59], [3.82, -7.73, 20.68], [-1.68, -1.99, 20.63], [0.41, -0.32, 33.42], [-5.89, -4.63, 32.23], [2.51, -1.78, 32.23], [4.61, -3.2, 31.07], [-5.9, -6.09, 29.78], [0.41, -10.41, 28.57], [0.41, -1.76, 28.57], [2.51, -3.21, 27.27], [0.41, -0.32, 26.09], [-5.89, -4.68, 24.72], [2.48, -1.82, 24.85], [-3.75, -8.84, 23.47], [-5.43, -6.24, 22.36], [0.5, -10.88, 21.6], [1.21, -1.97, 20.69], [3.01, -3.96, 19.72]], "relaxed_positions_A": [[-1.68, -1.49, 6.9], [-5.05, -5.87, 7.13], [-3.36, -4.38, 7.58], [5.04, -6.32, 9.46], [-1.68, -2.89, 9.4], [-3.36, -4.3, 11.29], [-5.04, -5.76, 11.67], [-1.68, -1.46, 12.05], [-1.68, -5.27, 13.89], [-3.35, -2.91, 13.91], [-1.68, -1.41, 15.79], [-5.06, -5.77, 16.2], [-3.34, -4.35, 16.44], [5.1, -6.05, 18.45], [-1.68, -2.83, 18.16], [1.68, -1.49, 6.9], [-1.69, -5.87, 7.13], [-0.0, -4.38, 7.58], [0.0, -0.55, 9.46], [1.68, -2.89, 9.4], [-0.0, -4.3, 11.29], [-1.68, -5.76, 11.67], [1.68, -1.46, 12.05], [1.68, -5.24, 13.91], [-0.01, -2.91, 13.91], [1.65, -1.41, 15.77], [-1.68, -5.83, 16.15], [-0.03, -4.35, 16.44], [-0.06, -0.28, 18.45], [1.32, -2.7, 18.21], [3.36, -7.25, 6.9], [-0.01, -0.11, 7.13], [1.68, -10.14, 7.58], [1.68, -6.32, 9.46], [3.36, -8.65, 9.4], [1.68, -10.06, 11.29], [0.0, 0.0, 11.67], [3.36, -7.23, 12.05], [-5.04, -5.24, 13.91], [1.71, -8.67, 13.92], [3.39, -7.17, 15.77], [0.0, -11.48, 16.18], [1.73, -9.98, 16.58], [1.72, -6.42, 18.39], [3.72, -8.47, 18.21], [-3.36, -7.25, 6.9], [1.67, -5.87, 7.13], [3.36, -4.38, 7.58], [-5.04, -6.32, 9.46], [-3.36, -8.65, 9.4], [3.36, -4.3, 11.29], [1.68, -5.76, 11.67], [-3.36, -7.23, 12.05], [5.03, -5.21, 13.91], [3.33, -2.91, 13.92], [-3.38, -7.23, 15.77], [1.7, -5.77, 16.2], [3.31, -4.22, 16.58], [-5.08, -6.41, 18.4], [-3.3, -8.62, 18.31], [-0.0, -7.25, 6.9], [5.04, -5.87, 7.13], [-1.68, -10.14, 7.58], [-1.68, -6.32, 9.46], [0.0, -8.65, 9.4], [-1.68, -10.06, 11.29], [5.04, -5.76, 11.67], [0.0, -7.23, 12.05], [0.01, -10.97, 13.91], [-1.68, -8.66, 13.89], [0.02, -7.23, 15.77], [5.04, -5.71, 16.18], [-1.68, -10.0, 16.48], [-1.68, -6.35, 18.38], [-0.07, -8.62, 18.31], [0.42, -6.14, 33.45], [2.52, -4.68, 32.26], [2.52, -7.59, 32.25], [-3.78, -3.25, 31.09], [2.51, -6.13, 29.81], [0.41, -4.69, 28.59], [0.41, -7.58, 28.6], [2.51, -9.02, 27.3], [0.41, -6.14, 26.12], [2.53, -4.68, 24.73], [2.52, -7.61, 24.9], [-3.92, -3.16, 23.29], [2.03, -6.26, 22.41], [-0.05, -4.41, 19.61], [0.05, -7.41, 20.69], [1.98, -9.75, 19.78], [-3.78, -6.14, 33.45], [-1.68, -4.68, 32.26], [-1.68, -7.59, 32.25], [0.42, -9.02, 31.09], [-1.69, -6.13, 29.81], [-3.79, -4.69, 28.59], [-3.79, -7.58, 28.6], [-1.69, -9.02, 27.3], [-3.79, -6.14, 26.12], [-1.69, -4.78, 24.53], [-1.69, -7.52, 24.84], [0.37, -8.8, 23.42], [-1.69, -5.53, 21.85], [-3.31, -4.41, 19.62], [-3.42, -7.41, 20.69], [-1.68, -9.89, 20.23], [4.62, -6.14, 33.45], [6.72, -4.68, 32.26], [-1.68, -1.83, 32.25], [0.42, -3.25, 31.09], [6.72, -6.13, 29.81], [4.61, -4.69, 28.59], [4.61, -7.58, 28.6], [-1.69, -3.25, 27.3], [4.61, -6.14, 26.12], [-1.69, -10.32, 25.03], [-1.69, -2.02, 24.92], [0.54, -3.16, 23.29], [6.72, -6.1, 22.88], [4.5, -5.17, 21.68], [3.77, -7.74, 20.71], [-1.68, -2.11, 20.72], [0.42, -0.37, 33.45], [-5.88, -4.68, 32.26], [2.52, -1.83, 32.25], [4.62, -3.25, 31.09], [-5.89, -6.13, 29.81], [0.41, -10.46, 28.59], [0.41, -1.81, 28.6], [2.51, -3.25, 27.3], [0.41, -0.37, 26.12], [-5.9, -4.68, 24.73], [2.5, -1.84, 24.9], [-3.74, -8.81, 23.43], [-5.4, -6.26, 22.41], [0.54, -10.94, 21.68], [1.27, -1.97, 20.71], [3.06, -3.99, 19.78]], "largest_force_eV_per_A": 0.039}, "notes_on_the_results": {"warnings": ["The joined cell has rearranged, moving an atom of Au in AuSn by 1.5 Å, and another search could end elsewhere.", "In the joined cell, through much of the slab of AuSn, some distances between neighbours have changed by about 0.6 Å beyond any strain, so it may no longer have the structure that is named."]}, "run_times": ["structure search with the learned potential PET-MAD and D3 (139 atoms): 329 s on 16 vCPUs (AMD EPYC).", "r²SCAN+rVV10 relaxation of a slab in our DFT code, 5 runs (64 to 139 atoms): 59 to 572 s each on 16 vCPUs (Intel Xeon).", "r²SCAN+rVV10 single point of a slab in our DFT code, 2 runs (139 atoms): 325 to 389 s each on 60 vCPUs (Intel Xeon).", "r²SCAN+rVV10 single point of a slab in our DFT code, 3 runs (64 to 75 atoms): 81 to 144 s each on 16 vCPUs (Intel Xeon)."]}